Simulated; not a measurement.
{"formula": "Ti6PtSb2", "space_group": "P-62m", "property": "electric field gradients and quadrupole couplings", "method": {"name": "r²SCAN", "program": "dft", "known_error": "These runs use's own PAW data, which differ from the ground state's."}, "notes": ["The gradients are for atoms at rest. Vzz is the tensor's principal value of largest size. A coupling is the size of eQVzz/h, for the isotope's tabulated quadrupole moment Q (Stone, IAEA, INDC(NDS)-0833, 2021). A site's number counts its element's sites in the structure's order.", "Spin–orbit coupling is left out, which can move the gradients at and beside Pt and Sb. In our tests it moved some heavy elements' by next to nothing, and Bi's in Bi₂Se₃ by over half.", "We haven't compared a gradient at Pt with measurement, so the known error doesn't cover it."], "caution": "Some of these results are doubtful; see the notes after them.", "values": {"sites": {"Ti1": {"Vzz_1e21_V_per_m2": 3.18, "asymmetry": 0.87, "isotope": "49Ti", "quadrupole_coupling_size_MHz": 19.0, "highest_NQR_line_MHz": 3.74}, "Ti2": {"Vzz_1e21_V_per_m2": 2.0, "asymmetry": 0.39, "isotope": "49Ti", "quadrupole_coupling_size_MHz": 11.9, "highest_NQR_line_MHz": 2.51}, "Pt": {"Vzz_1e21_V_per_m2": 35.2, "asymmetry": 0.0, "Vzz_axis": "along c"}, "Sb": {"Vzz_1e21_V_per_m2": 7.08, "asymmetry": 0.0, "isotope": "121Sb", "quadrupole_coupling_size_MHz": 93.0, "highest_NQR_line_MHz": 27.9}}}, "structure": {"cell": {"a": 7.347, "c": 3.481}, "sites": [["Ti", "3f", 0.4012, 0, 0], ["Ti", "3g", 0.7472, 0, 0.5], ["Pt", "1a", 0, 0, 0], ["Sb", "2d", "1/3", "2/3", 0.5]], "relaxed_in": "r²SCAN", "starting_structure": "a calculated one from the Alexandria database"}, "ground_state": {"method": "r²SCAN", "program": "dft", "energy_above_hull_meV_per_atom": 29, "magnetic_order": "none"}, "notes_on_the_results": {"notes": ["By Löwdin's projections in the DFT code, Pt's d orbitals hold 8.78 electrons, and dxy + dx²−y² − (dxz + dyz)/2 − dz² is +0.03, with z along the axis of Vzz. These counts move charge from anions to cations, so they compare only between sites with like neighbours, and to about 0.03 electron. A positive imbalance makes Vzz more positive, but uneven p orbitals, which aren't counted, often outweigh it.", "The gradient at Pt is what is left of large parts that cancel.", "At Ti1, Ti2 and Sb, a coarser mesh of k-points may change the gradient by up to a quarter, or by 0.04 × 10²¹ V/m² where it is small.", "Where the asymmetry is near 1, Vzz's sign and axis say little."]}, "run_times": {"this_property": ["r²SCAN single point with electric field gradients (9 atoms, 2,783 k-points): 84 s on 4 vCPUs (Intel Xeon).", "r²SCAN single point with electric field gradients on a coarser k-mesh as a check (9 atoms, 1,458 k-points): 41 s on 4 vCPUs (Intel Xeon).", "r²SCAN single point (9 atoms, 686 k-points): 29 s on 4 vCPUs (AMD EPYC).", "Together these used 10 vCPU-minutes."]}}